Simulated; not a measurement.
{"formula": "BaZr2O5", "space_group": "C2/m", "property": "relaxed structure and formation energy", "method": {"name": "r²SCAN", "program": "dft", "known_error": "On oxides and halides in our tests, it missed measured formation enthalpies by 0.07 eV per atom and volumes by 1% on average. Its competing phases and elements may have used any of our builds. Put on one zero, their energies agreed within 0.13 meV per atom in nine of ten, but about one magnetic run in fifty ended in another state."}, "notes": ["A learned potential took the relaxation's first steps, and DFT finished it. No distortion of lower symmetry was looked for, except any that an order of spins or orbitals brings, so the crystal may be unstable against one.", "The hull is built from a list of measured and predicted phases of these elements, in the same method. Most of those were relaxed by a learned potential and then loosely by DFT, which in a few left the potential's cell as it was.", "In our tests the cohesive energies of 22 transition metals missed by 0.4 eV per atom on average, and a compound carries its elements' errors in proportion.", "A label such as Ba1 counts that element's sites, in the structure's order.", "The formation energy is relative to bcc Ba, ω-Zr (lower in r²SCAN than its usual form) and O₂ molecules.", "Our list of phases has no other structure of this formula, so none was compared.", "The gap in r²SCAN is typically 20 to 30% too narrow, by our tests."], "values": {"formation_energy_eV_per_atom": -3.563, "energy_above_hull_meV_per_atom": 88, "cohesive_energy_eV_per_atom": 7.02, "band_gap_eV": 3.68, "gap_is_direct": false, "least_direct_gap_eV": 3.93, "density_g_per_cm3": 5.44, "volume_Å3_per_atom": 15.25, "magnetic_order": "none", "dimensions_of_bonding": 3, "is_polar": false, "nearest_neighbours_Å": {"Zr–O": 1.94, "Ba–O": 2.67}, "neighbours": {"Ba1": "12 O at 2.80 to 3.30 Å [BaO₁₂ cuboctahedron]", "Ba2": "10 O (5 at 2.67 to 2.74 and 5 at 3.29 to 3.69 Å) [3 more O at 3.85 to 3.91 Å]", "Zr1, Zr2 and Zr3": "6 O at 1.94 to 2.39 Å [ZrO₆ octahedron, uneven bonds, angles 75 to 111°]", "O1": "2 Zr at 2.03 Å (180° apart) and 4 Ba at 3.43 Å", "O2": "2 Zr at 2.07 Å (172° apart) and 3 Ba (1 at 2.96, 1 at 3.29 and 1 at 3.69 Å)", "O3": "3 Zr (2 at 2.11 and 1 at 2.22 Å) and 1 Ba at 3.30 Å", "O4": "4 Zr (2 at 2.14, 1 at 2.24 and 1 at 2.28 Å)", "O5": "1 Zr at 1.94 Å and 3 Ba (2 at 2.67 and 1 at 2.74 Å)", "O6": "2 Zr at 1.95 and 2.14 Å (102° apart) and 2 Ba at 2.71 Å", "O7": "3 Zr (1 at 2.00 and 2 at 2.39 Å) and 2 Ba at 3.07 Å", "O8": "2 Zr at 1.99 and 2.08 Å (153° apart) and 2 Ba at 2.80 Å"}, "shortest_distances_of_other_pairs_Å": {"Zr–Zr": 3.2, "Ba–Zr": 3.71}, "lowest_mixture_of_other_formulas": [{"formula": "BaZrO3", "space_group": "Pm-3m", "share_of_atoms": 0.625, "formation_energy_eV_per_atom": -3.596, "structure_is_from": "the Materials Project"}, {"formula": "ZrO2", "space_group": "P2_1/c", "share_of_atoms": 0.375, "formation_energy_eV_per_atom": -3.742, "structure_is_from": "the Materials Project"}], "energy_above_that_mixture_meV_per_atom": 88}, "structure": {"cell": {"a": 18.38, "b": 4.127, "c": 9.874, "beta": 102.17}, "sites": [["Ba", "2a", 0, 0, 0], ["Ba", "4i", 0.1494, 0, 0.5028], ["Zr", "4i", 0.2924, 0, 0.1292], ["Zr", "4i", 0.3421, 0, 0.8159], ["Zr", "4i", 0.4624, 0, 0.2915], ["O", "2d", 0, 0.5, 0.5], ["O", "4i", 0.0379, 0, 0.7231], ["O", "4i", 0.1765, 0, 0.1629], ["O", "4i", 0.2377, 0, 0.8991], ["O", "4i", 0.2983, 0, 0.6196], ["O", "4i", 0.35, 0, 0.3198], ["O", "4i", 0.3873, 0, 0.0617], ["O", "4i", 0.4497, 0, 0.8111]], "relaxed_in": "r²SCAN", "before_relaxation": {"source": "a guess, made by putting other elements into another crystal's structure, and relaxing or resizing it with learned potentials", "space_group": "C2/m", "cell": {"a": 18.315, "b": 4.11, "c": 9.947, "beta": 102.09}, "sites": [["Ba", "2a", 0, 0, 0], ["Ba", "4i", 0.1495, 0, 0.505], ["Zr", "4i", 0.293, 0, 0.1279], ["Zr", "4i", 0.3417, 0, 0.8145], ["Zr", "4i", 0.4627, 0, 0.2925], ["O", "2d", 0, 0.5, 0.5], ["O", "4i", 0.0391, 0, 0.7231], ["O", "4i", 0.1762, 0, 0.1615], ["O", "4i", 0.238, 0, 0.8997], ["O", "4i", 0.2981, 0, 0.6194], ["O", "4i", 0.3497, 0, 0.3182], ["O", "4i", 0.3883, 0, 0.0614], ["O", "4i", 0.4497, 0, 0.8099]]}}, "notes_on_the_results": {"notes": ["Through its 12 O, Ba1 shares faces with 2 Ba and 8 Zr, edges with 2 Ba, and corners with 2 Ba and 6 Zr. Through its 10 O, Ba2 shares faces with 3 Ba and 2 Zr, edges with 3 Ba and 4 Zr, and corners with 3 Ba and 4 Zr. Through its 6 O, Zr1 shares edges with 6 Zr, and corners with 6 Ba and 2 Zr (Zr–O–Zr 149°). Through its 6 O, Zr2 shares faces with 2 Ba, edges with 2 Ba and 3 Zr, and corners with 1 Ba and 4 Zr (Zr–O–Zr 153 to 166°). Through its 6 O, Zr3 shares faces with 4 Ba, edges with 2 Ba and 1 Zr, and corners with 5 Zr (Zr–O–Zr 153 to 180°).", "The relaxed crystal is itself among the listed phases, one built by analogy with a form of BaTi₂O₅.", "No moments survive from a start with parallel spins.", "The band gap is indirect, from the zone-boundary point k = (0.5, 0.5, −0.5) to the zone-boundary point k = (1, 0, −0.5). The least direct gap lies at the zone-boundary point k = (1, 0, −0.5). Here k is in the reciprocal axes of the conventional cell."]}, "run_times": {"relaxation_and_ground_state": ["The learned potential PET-MAD, first guess at the structure, which DFT may not use (24 atoms): 15 s on 4 vCPUs (AMD EPYC).", "r²SCAN single point (24 atoms, 24 k-points, spin-polarised): 20 s on 4 vCPUs (AMD EPYC).", "r²SCAN single point (24 atoms, 120 k-points): 18 s on 16 vCPUs (Intel Xeon).", "r²SCAN relaxation (24 atoms, 24 k-points, 6 steps): 10 s on 16 vCPUs (AMD EPYC).", "r²SCAN single point with band energies, 2 runs (24 atoms, 24 k-points): 9 s (bands at 27 k-points) and 11 s (bands at 66 k-points) on 16 vCPUs (AMD EPYC).", "r²SCAN single point with band energies (24 atoms, 24 k-points, bands at 15 k-points): 19 s on 4 vCPUs (AMD EPYC).", "Together these used 16 vCPU-minutes."]}}